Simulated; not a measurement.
{"formula": "Ca4La2As3O2", "space_group": "I4/mmm", "property": "Bader charges", "method": {"name": "r²SCAN, with Bader's analysis of the density", "program": "our DFT code", "known_error": "In our tests on over 100 crystals, our DFT code's and VASP's mean charges of an element differed by 0.01 e in the median, and by about 0.3 e at most, in perchlorates, where our DFT code's match a calculation with all the electrons."}, "notes": ["Sites are numbered by element in the order of the structure's list, and are given only where an element's atoms differ by 0.05 e or more.", "A Bader charge is not an oxidation state: in a salt it's usually smaller, and in an alloy it also counts how the atoms share the space.", "Our own script averages the atoms' charges, and gives any maximum of the density on a bond between two like atoms of a non-metal or metalloid to those atoms.", "Electrons between the atoms, as in an electride, count as an atom's unless the density has a maximum there."], "values": {"mean_charges_e": {"Ca": 1.43, "La": 1.62, "As": -2.01, "O": -1.48}, "charges_of_unlike_sites_e": {"As1": -2.06, "As2": -1.98}, "mean_basin_volumes_Å3": {"Ca": 13.3, "La": 24.5, "As": 40.1, "O": 15.9}}, "structure": {"cell": {"a": 4.562, "c": 24.432}, "sites": [["Ca", "8g", 0, 0.5, 0.0792], ["La", "4e", 0, 0, 0.3048], ["As", "2a", 0, 0, 0], ["As", "4e", 0, 0, 0.1743], ["O", "4e", 0, 0, 0.4021]], "relaxed_in": "r²SCAN", "starting_structure": "a calculated one from the Alexandria database"}, "ground_state": {"method": "r²SCAN", "program": "our DFT code", "energy_above_hull_meV_per_atom": 28, "magnetic_order": "none"}, "run_times": {"this_property": ["Our DFT code, r²SCAN single point with Bader charges (11 atoms, 400 k-points): 34 s on 4 vCPUs (AMD EPYC)."]}}